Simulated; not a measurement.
{"formula": "Hf2ON2", "space_group": "P1", "property": "Bader charges", "method": {"name": "r²SCAN, with Bader's analysis of the density", "program": "our DFT code", "known_error": "In our tests on over 100 crystals, our DFT code's and VASP's mean charges of an element differed by 0.01 e in the median, and by about 0.3 e at most, in perchlorates, where our DFT code's match a calculation with all the electrons."}, "notes": ["Sites are numbered by element in the order of the structure's list, and are given only where an element's atoms differ by 0.05 e or more.", "A Bader charge is not an oxidation state: in a salt it's usually smaller, and in an alloy it also counts how the atoms share the space.", "Our own script averages the atoms' charges, and gives any maximum of the density on a bond between two like atoms of a non-metal or metalloid to those atoms.", "The values leave out spin–orbit coupling.", "The remaining notes are on the crystal's structure and ground state.", "The gap in r²SCAN is typically 20 to 30% too narrow, by our tests."], "caution": "The crystal's structure or ground state is in some doubt; see the notes after the results.", "values": {"mean_charges_e": {"Hf": 2.51, "O": -1.42, "N": -1.8}, "charges_of_unlike_sites_e": {"Hf1": 2.54, "Hf2": 2.49, "Hf3": 2.51, "Hf4": 2.48, "Hf5": 2.53, "Hf6": 2.49, "Hf7": 2.51, "Hf8": 2.53, "Hf9": 2.61, "Hf10": 2.49, "Hf11": 2.5, "Hf12": 2.51, "Hf13": 2.54, "Hf14": 2.51, "Hf15": 2.49, "Hf16": 2.48}, "mean_basin_volumes_Å3": {"Hf": 10.7, "O": 12.8, "N": 14.6}}, "structure": {"cell": {"a": 8.661, "b": 8.711, "c": 8.717, "alpha": 109.64, "beta": 109.39, "gamma": 109.21}, "sites": [["Hf", "1a", 0, 0, 0], ["Hf", "1a", 0.0004, 0.4891, 0.4971], ["Hf", "1a", 0.0378, 0.75, 0.2847], ["Hf", "1a", 0.2128, 0.4725, 0.2613], ["Hf", "1a", 0.2459, 0.7788, 0.0293], ["Hf", "1a", 0.2477, 0.2821, 0.5332], ["Hf", "1a", 0.2816, 0.0357, 0.7491], ["Hf", "1a", 0.4582, 0.2428, 0.216], ["Hf", "1a", 0.5003, 0.4999, 0.9976], ["Hf", "1a", 0.4997, 0.9983, 0.5094], ["Hf", "1a", 0.5442, 0.762, 0.7849], ["Hf", "1a", 0.7274, 0.9651, 0.2574], ["Hf", "1a", 0.7486, 0.7138, 0.4641], ["Hf", "1a", 0.7525, 0.2159, 0.9662], ["Hf", "1a", 0.7872, 0.5267, 0.7368], ["Hf", "1a", 0.9627, 0.2472, 0.709], ["O", "1a", 0.0088, 0.2332, 0.9636], ["O", "1a", 0.0318, 0.774, 0.5455], ["O", "1a", 0.4556, 0.7245, 0.9905], ["O", "1a", 0.4656, 0.5067, 0.2317], ["O", "1a", 0.5147, 0.043, 0.2674], ["O", "1a", 0.5388, 0.4933, 0.7712], ["O", "1a", 0.5467, 0.2777, 0.012], ["O", "1a", 0.9919, 0.7654, 0.0375], ["N", "1a", 0.0475, 0.538, 0.7741], ["N", "1a", 0.229, 0.9845, 0.9528], ["N", "1a", 0.2327, 0.2677, 0.7827], ["N", "1a", 0.2423, 0.2284, 0.2714], ["N", "1a", 0.2562, 0.0297, 0.4855], ["N", "1a", 0.2773, 0.5481, 0.5378], ["N", "1a", 0.277, 0.7249, 0.2557], ["N", "1a", 0.4877, 0.9578, 0.7306], ["N", "1a", 0.7237, 0.4488, 0.4601], ["N", "1a", 0.7255, 0.2746, 0.7409], ["N", "1a", 0.7387, 0.9641, 0.5113], ["N", "1a", 0.7629, 0.7714, 0.7281], ["N", "1a", 0.7716, 0.7326, 0.2219], ["N", "1a", 0.7752, 0.0127, 0.0477], ["N", "1a", 0.9544, 0.4648, 0.2275], ["N", "1a", 0.9684, 0.2264, 0.4557]], "relaxed_in": "r²SCAN", "starting_structure": "a calculated one from the Materials Project"}, "ground_state": {"method": "r²SCAN", "program": "our DFT code", "energy_above_hull_meV_per_atom": 13, "magnetic_order": "none"}, "notes_on_the_results": {"notes": ["The remaining notes are on the crystal's structure and ground state.", "The crystal lies 13 meV per atom above another structure of this formula, one from the Materials Project in space group P1 too but with its atoms arranged differently."]}, "run_times": {"this_property": ["Our DFT code, r²SCAN single point with Bader charges (40 atoms, 96 k-points): 2.3 min on 16 vCPUs (Intel Xeon)."]}}